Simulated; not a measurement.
{"formula": "Au13Al2", "space_group": "P-1", "property": "Mössbauer parameters", "of": {"nucleus": "197Au"}, "method": {"name": "r²SCAN", "program": "dft", "known_error": "Those of linear gold(I) were 11 to 38% too small, and those of square-planar gold(III) up to 1.9 mm/s off, most of all where the measured one is near zero."}, "notes": ["Spin–orbit coupling is left out, which can move the gradients at and beside Au. In our tests it moved some heavy elements' by next to nothing, and Bi's in Bi₂Se₃ by over half.", "Where the asymmetry is near 1, the signs and Vzz's axis say little."], "caution": "Some of these results are doubtful; see the notes after them.", "structure": {"cell": {"a": 5.602, "b": 6.761, "c": 7.488, "alpha": 71.63, "beta": 79.37, "gamma": 75.96}, "sites": [["Au", "1a", 0, 0, 0], ["Au", "2i", 0.0698, 0.4149, 0.7046], ["Au", "2i", 0.1799, 0.1739, 0.2396], ["Au", "2i", 0.2494, 0.5785, 0.9608], ["Au", "2i", 0.2844, 0.0058, 0.6439], ["Au", "2i", 0.4356, 0.3994, 0.3797], ["Au", "2i", 0.4773, 0.8105, 0.1341], ["Al", "2i", 0.1622, 0.7795, 0.4497]], "relaxed_in": "r²SCAN", "starting_structure": "a calculated one from the Alexandria database"}, "values": {"sites": {"Au1": {"isomer_shift_mm_per_s": null, "quadrupole_splitting_mm_per_s": 0.78, "Vzz_1e21_V_per_m2": 6.39, "asymmetry": 0.97}, "Au2": {"isomer_shift_mm_per_s": null, "quadrupole_splitting_mm_per_s": -1.21, "Vzz_1e21_V_per_m2": -10.6, "asymmetry": 0.68, "Vzz_axis": "at 76° to its shortest bond (to Al)"}, "Au3": {"isomer_shift_mm_per_s": null, "quadrupole_splitting_mm_per_s": 1.16, "Vzz_1e21_V_per_m2": 9.73, "asymmetry": 0.89, "Vzz_axis": "at 50° to its shortest bond (to Al)"}, "Au4": {"isomer_shift_mm_per_s": null, "quadrupole_splitting_mm_per_s": -0.74, "Vzz_1e21_V_per_m2": -6.75, "asymmetry": 0.41, "Vzz_axis": "at 21° to its shortest bond (to Au)"}, "Au5": {"isomer_shift_mm_per_s": null, "quadrupole_splitting_mm_per_s": 1.22, "Vzz_1e21_V_per_m2": 10.7, "asymmetry": 0.68, "Vzz_axis": "at 33° to its shortest bond (to Al)"}, "Au6": {"isomer_shift_mm_per_s": null, "quadrupole_splitting_mm_per_s": 0.69, "Vzz_1e21_V_per_m2": 5.83, "asymmetry": 0.88, "Vzz_axis": "at 14° to its shortest bond (to Al)"}, "Au7": {"isomer_shift_mm_per_s": null, "quadrupole_splitting_mm_per_s": -1.47, "Vzz_1e21_V_per_m2": -13.3, "asymmetry": 0.48, "Vzz_axis": "at 88° to its shortest bond (to Al)"}}}, "ground_state": {"method": "r²SCAN", "program": "dft", "energy_above_hull_meV_per_atom": 24, "magnetic_order": "none"}, "notes_on_the_results": {"notes": ["The parameters are for atoms at rest. Velocities are for the γ ray of 77.3 keV. The splitting has the sign of eQVzz, for the ground level's tabulated quadrupole moment Q of +547 mb (Stone, IAEA, INDC(NDS)-0833, 2021). A site's number counts its element's sites in the structure's order.", "At Au1 the isomer shift comes out as −0.92 mm/s.", "At Au1, a coarser mesh of k-points changes the quadrupole splitting by 0.09 mm/s.", "At Au1 the asymmetry is so near 1 that the quadrupole splitting and Vzz have no sign.", "At Au2 the isomer shift comes out as +0.73 mm/s.", "At Au2, a coarser mesh of k-points changes the quadrupole splitting by 0.07 mm/s.", "At Au3 the isomer shift comes out as +0.50 mm/s.", "At Au3, a coarser mesh of k-points changes the quadrupole splitting by 0.09 mm/s.", "At Au4 the isomer shift comes out as −0.71 mm/s.", "At Au4, a coarser mesh of k-points changes the quadrupole splitting by 0.06 mm/s.", "At Au5 the isomer shift comes out as +0.46 mm/s.", "At Au5, a coarser mesh of k-points changes the quadrupole splitting by 0.08 mm/s.", "At Au6 the isomer shift comes out as +0.27 mm/s.", "At Au6, a coarser mesh of k-points changes the quadrupole splitting by 0.08 mm/s.", "At Au7 the isomer shift comes out as +0.49 mm/s.", "At Au7, a coarser mesh of k-points changes the quadrupole splitting by 0.09 mm/s.", "By Löwdin's projections in the DFT code, Au2's d orbitals hold 9.71 electrons, and dxy + dx²−y² − (dxz + dyz)/2 − dz² is −0.03, with z along the axis of Vzz; Au5's d orbitals hold 9.71 electrons, and dxy + dx²−y² − (dxz + dyz)/2 − dz² is +0.03, with z along the axis of Vzz; Au7's d orbitals hold 9.74 electrons, and dxy + dx²−y² − (dxz + dyz)/2 − dz² is 0.00, with z along the axis of Vzz. These counts move charge from anions to cations, so they compare only between sites with like neighbours, and to about 0.03 electron. A positive imbalance makes Vzz more positive, but uneven p orbitals, which aren't counted, often outweigh it.", "The isomer shift is against a source in Pt, from the density at the nucleus by a straight line that is fitted to the measured shifts of 12 sites. It misses those by nearly a fifth of their range, so the shift isn't given as a value."]}, "run_times": {"this_property": ["r²SCAN single point with electric field gradients (15 atoms, 800 k-points): 3.6 min on 16 vCPUs (Intel Xeon).", "r²SCAN single point with electric field gradients on a coarser k-mesh as a check (15 atoms, 378 k-points): 2.4 min on 16 vCPUs (Intel Xeon).", "r²SCAN single point (15 atoms, 378 k-points): 40 s on 16 vCPUs (AMD EPYC).", "Together these used 1.8 vCPU-hours."]}}